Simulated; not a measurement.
{"formula": "Tl3CeY2Te6", "space_group": "C2/m", "property": "a calculation that gave no result", "of": {"calculation": "the spins' linear response", "settings": {"transition": "Néel", "functional": "r2SCAN"}}, "method": {"name": "the spins' linear response, for the crystal as relaxed in r²SCAN+rVV10", "program": "dft"}, "notes": ["The remaining notes are on the crystal's structure and ground state.", "r²SCAN leaves the 4f electron of trivalent Ce at the Fermi level, which can make an insulator a metal. A partly filled 4f shell has several states in r²SCAN, and a calculation can end in one that is up to 0.1 eV per atom above the lowest.", "r²SCAN+rVV10 can choose the wrong magnetic order, or give one to a crystal that really has none."], "caution": "The crystal's structure or ground state is in some doubt; see the notes after the results.", "structure": {"cell": {"a": 7.75, "b": 13.418, "c": 8.473, "beta": 107.75}, "sites": [["Tl", "2a", 0, 0, 0], ["Tl", "4g", 0, 0.3362, 0], ["Ce", "2d", 0, 0.5, 0.5], ["Y", "4h", 0, 0.1671, 0.5], ["Te", "4i", 0.2296, 0, 0.7163], ["Te", "8j", 0.2443, 0.3289, 0.7193]], "relaxed_in": "r²SCAN+rVV10", "starting_structure": "a calculated one from the Alexandria database"}, "ground_state": {"method": "r²SCAN+rVV10", "program": "dft", "energy_above_hull_meV_per_atom": 2, "magnetic_order": "antiferromagnetic", "kind_of_order_is_decided_in_this_method": false}, "notes_on_the_results": {"notes": ["The calculation in r²SCAN gave no ordering temperature. The order doesn't hold on the finer mesh, since some of its spins turn over, so there are no values.", "The remaining notes are on the crystal's structure and ground state.", "The magnetic order is undecided, since the states that were compared may fill their orbitals differently.", "Beside the open 4f shell of trivalent Ce, the gap in r²SCAN+rVV10 usually opens at the 4f levels, and one of this size was typically a third of HSE06's in our tests."]}, "run_times": {"this_calculation": ["r²SCAN single point (24 atoms, 24 k-points, spin-polarised, light settings): 3.5 min on 16 vCPUs (Intel Xeon).", "r²SCAN single point with exchange couplings (24 atoms, 45 k-points, spin-polarised): 25 min on 32 vCPUs (Intel Xeon).", "Together these used 15 vCPU-hours."]}}